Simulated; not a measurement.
{"formula": "Pd3CrS4", "space_group": "P-43m", "property": "optical response and colour of a metal", "method": {"name": "r²SCAN", "program": "dft", "known_error": "In our tests on 21 metals, its reflectance near 633 nm missed the measured one by 4 percentage points in the median, but by 19 to 28 in copper, TiN and AuAl₂, and in an earlier test by 38 in VN."}, "notes": ["The spectrum is that of independent particles, without local fields or spin–orbit coupling. The free electrons' damping isn't calculated, but taken as 0.1 eV. The transitions between bands are smeared by 0.1 eV, and their lifetimes, which would smooth peaks and dips, are left out.", "A reflectance is a flat surface's at normal incidence, and the colour is that of its mirror reflection in daylight. They and ε are means over polarisations. The film is free-standing and has that mean ε, and the sunlight is AM1.5G. The sphere is far smaller than the wavelength, and a value for a range is a mean over photon energy. The dip is the lowest clear local minimum from 390 to 750 nm, and its place is only rough.", "The lowest plasmon is taken as the first energy at which ε₁ rises through zero with an ε₂ under 2, or under 5 if that zero is sharp. The strongest peak of energy loss can lie far higher."], "values": {"unscreened_plasma_energy_of_free_electrons_eV": 2.97, "lowest_plasmon_eV": 0.79, "interband_onset_eV": null, "width_of_clear_window_above_plasmon_eV": 0.0, "reflectance_percent": {"450 nm": 40, "550 nm": 35, "633 nm": 37, "650 nm": 39}, "permittivity_at_633_nm": {"ε1": 3.4, "ε2": 10}, "dip_in_reflectance": {"wavelength_nm": 580, "reflectance_percent": 32}, "interband_ε2": {"0.5 eV": 9.3, "0.75 eV": 1.1, "1 eV": 9.0, "1.25 eV": 11, "1.5 eV": 6.3, "2 eV": 9.2, "3 eV": 8.5, "5 eV": 2.0}, "colour_CIELAB": {"L*": 66, "a*": 0, "b*": -5, "C*": 5}, "sunlight_absorbed_by_an_opaque_piece_percent": 61, "daylight_through_a_10_nm_film_percent": 42, "absorption_of_a_small_sphere_in_water_um2_per_um3": {"400 to 700 nm": 19, "700 to 1350 nm": 7.6}, "mean_interband_ε2_from_800_to_2500_nm": 7.0}, "structure": {"cell": {"a": 5.598}, "sites": [["Pd", "3c", 0, 0.5, 0.5], ["Cr", "1b", 0.5, 0.5, 0.5], ["S", "4e", 0.2751, 0.2751, 0.2751]], "relaxed_in": "r²SCAN", "starting_structure": "a calculated one from the Alexandria database"}, "ground_state": {"method": "r²SCAN", "program": "dft", "energy_above_hull_meV_per_atom": 226, "magnetic_order": "none"}, "notes_on_the_results": {"notes": ["With the transitions between bands, the lowest plasmon lies at 0.79 eV, where the mean ε₁ rises through zero and ε₂, with the free electrons' part, is 2.9. With such a loss a zero counts only if its width is under a fifth of its energy, and this one's width is 0.08 eV, which depends on the assumed damping.", "Up to 8 eV, the mean ε₂ of the transitions between bands has 6 peaks, of which the lowest in energy and the most prominent are 15 at 1.2 eV, 12 at 1.8 eV, 11 at 2.5 eV and 5.2 at 6.5 eV. It is already over 1 at 0.3 eV, the lowest energy that is looked at, so no onset is given. It is over 1 at the plasmon, so no clear window, in which it would stay under 1, opens there.", "Between 0.5 and 5 eV, a small sphere of it in water absorbs with its most prominent peak at 4.00 eV, where its cross-section for each volume is 62 μm² per μm³ and ε is −0.07 + 3.9i. The sphere's plasmon needs ε₁ near −3.5 and a small ε₂."]}, "run_times": {"this_property": ["r²SCAN single point with independent-particle optics (8 atoms, 500 k-points, 117 bands, k·p interpolation between the k-points): 37 s on 4 vCPUs (AMD EPYC)."]}}